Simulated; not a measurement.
{"reaction": "[Pt(H₂O)₄]²⁺ + SO₄²⁻ ⇌ [Pt(SO₄)(H₂O)₃] + H₂O", "what": "Binding of SO₄²⁻, to give Pt(II) with 1 × sulfate, at a net charge of 0", "ligand": {"name": "sulfate", "as_a_neutral_molecule": "H₂SO₄", "SMILES_without_its_movable_protons,_and_with_its_donors_numbered": "[O-:1]S([O-:2])(=[O:3])=[O:4]"}, "about": "An equilibrium in water at 25 °C and infinite dilution, of the sort that decides what wet etches, cleans and polishes dissolve and keep in solution. A complex here has one central atom, and is given in its lowest form found, with whatever number of bound waters that has. Ions and ligands are crossed to fill series, so many of these species would really precipitate, polymerise or react further, or form too slowly to be seen, and none of that is considered.", "series": ["Binding of SO₄²⁻, to give M(II) with 1 × sulfate, at a net charge of 0", "Binding of L, with a charge of −2, to give Pt(II) with 1 × L, at a net charge of 0", "Binding of SO₄²⁻, to give Pt(II) with n × sulfate, at a net charge of +2 − 2n"], "method": {"solvent": "There are two models of the water, both inside a continuum. The fuller one gives each solute 12 explicit outer waters, beyond any that are bound to its centre. The other has no outer waters. The continuum has no hydrogen bonds, and hydrates small or highly charged ions too weakly, so without outer waters a reaction that neutralises charge is often too favourable by many powers of ten.", "structures": "The learned potential OrbMol-v2, with a cheap continuum and corrections from DFT, searched the number of bound waters, the donors, the protons' places, the shape and the conformation. The lowest forms were then relaxed in B3LYP-D4 by PySCF, in C-PCM water with SMD's radii, with def2-SVP on H to F, def2-TZVP on heavier atoms (less the main groups' f functions), and diffuse functions on N, chalcogens and halogens. They were ranked by their free energy in ωB97M-V, the main method, less 8 kJ/mol for each bound water, which is our estimate of its gain from outer waters. The lowest was given outer waters, as were any close second and any likely form with one or two more bound waters, which may last only among outer ones. The lowest of those was then taken, by that method and the potential's vibrations, or by DFT's own where those were in doubt. It's used in every method. The model with no outer waters uses the form from which that cluster was begun, which needn't be its own lowest. Except under its clusters, a species is described below as it is with no outer waters.", "outer_waters": "The learned potential searched about 250 arrangements of the outer waters on that form, and B3LYP-D4 relaxed the whole of the likeliest cluster in which the solute keeps its protons and ligands. Its vibrations are from one-sided differences of DFT's forces, less the potential's estimate of their anharmonic error. A solute X has the chemical potential of X(H₂O)₁₂, less that of (H₂O)₁₂ at a twelfth of the liquid's concentration. One minimum so stands for the liquid's many arrangements. Bound waters may come off as it relaxes, which leaves more than 12 outer ones, and those further ones are subtracted at water's own chemical potential. The solute's conformation isn't searched again among the waters, so it may keep an inner hydrogen bond that they would really open. A free ligand, or an ion with only water's ligands, usually has the mean of two or three independent searches. Any CCSD(T) value with outer waters is ωB97M-V's, plus what CCSD(T) changes in the reaction without them, in which each proton is for this counted as H₃O⁺ less H₂O. There is none if a species has another form among the waters.", "free_energies": "All methods share the terms for nuclear motion: a rigid rotor with B3LYP-D4's unscaled harmonic vibrations, from differences of its forces, with Grimme's free-rotor entropy for modes under about 100 cm⁻¹. Small imaginary wavenumbers, which waters' nearly free turns often give, count as real. The terms include the spin's multiplicity and the symmetry number, which for a complex and its clusters is that of its donors on the nearest ideal polyhedron, halved if it's chiral and its ligand isn't. A linear complex has the whole molecule's, if that is larger. Other forms, conformers and orbital degeneracy aren't counted. Solutes are at 1 mol/L, and water is the pure liquid.", "energies": "Final energies are single points by PySCF, in the def2-TZVPD basis with density fitting, in SMD's continuum of water at 25 °C, with SMD18's radii for Br and I and at least 2 Å for each metal. Elements past Kr have def2's scalar-relativistic core potentials, and there is no other relativity, no spin–orbit coupling and no counterpoise correction. The second continuum is C-PCM, with 1.2 times the van der Waals radii (1.32 Å for H, and at least 2.4 Å for metals) and no surface tensions. The values in a vacuum are on the same structures. There most ions with two or more negative charges don't bind their last electrons, which only the basis holds in. CCSD(T) is a composite estimate of its basis limit in a vacuum, with ωB97M-V's solvation energy added: Hartree–Fock in quadruple zeta, MP2's correlation extrapolated from triple and quadruple zeta (both by PySCF), and Psi4's DLPNO-CCSD(T) less its local MP2 in triple zeta, with its normal cut-offs, but for a tight one on pairs and looser ones on triples. The bases are jun-cc-pV(n+d)Z for H, B to F and Al to Cl, cc-pwCVnZ for the d block, and aug-cc-pwCVnZ less its highest diffuse shell for the heavier p block, with core potentials from Cu on. The d block's outer cores and the heavier p block's d shells are correlated, and other cores are frozen. On 14 small reactions of ours, the local approximation was 0.014 eV (0.6% of their mean size) from canonical CCSD(T) on average, and at most 0.04 eV (3%), and bound every complex a little too weakly. ωB97M-V was repeated in def2-QZVPPD, as a check of the basis. Psi4 repeated ωB97M-V as a second code, with PCMSolver's IEF-PCM on the same spheres, in the median of five tilings. It began from PySCF's orbitals in a small basis, and took from PySCF SMD's surface tensions and any core potentials' integrals.", "water": "With outer waters, a water molecule's chemical potential is the step from (H₂O)₁₂ to (H₂O)₁₃, by the means of about 16 searches of each. Without them, it's that of one molecule in the continuum, at 55.34 mol/L.", "properties": "Charges, spins and Wiberg's bond orders are of ωB97M-V's orbitals in SMD, in intrinsic atomic orbitals that are built on the free atoms' Hartree–Fock orbitals. The frontier levels are that calculation's too, where the lowest empty one is often a diffuse state, and the dipole is about the centre of mass.", "tests": "Of 464 species that were searched again with twice the starts, 13 came out over 14 kJ/mol lower with outer waters, which is 2.5 powers of ten in a constant, and 13 as much higher. The largest fall was 25 kJ/mol. Of 925 searches of outer waters on ions that had several, 1 ended over 25 kJ/mol above their middle one, or the lower of two. Such a stray is left out, but wouldn't be noticed in a complex with a ligand, which nearly always has only one. In 189 reactions with no outer waters, ωB97M-V/def2-QZVPPD was 2.9 kJ/mol from the main method on average (4.2% of their free energies' mean size). In 189 reactions with no outer waters, ωB97M-V by Psi4 was 0.9 kJ/mol from the main method on average (1.3% of their free energies' mean size).", "runs": "The runs below include those on rival forms, whose warnings needn't apply to the forms that are used."}, "results": [{"model": "with 12 outer waters", "equation": "[Pt(H₂O)₄]²⁺ + SO₄²⁻ ⇌ [Pt(SO₄)(H₂O)₃] + H₂O", "known_error": "Against 553 binding constants that were measured, or follow from measured constants, ωB97M-V's values with 12 outer waters were 2.5 powers of ten off on average (50% of their mean size), with a mean error of +1.8. The other methods' average misses were: PBE0-D3(BJ) 3.3, r²SCAN-D4 2.9, CCSD(T) 2.5 (on 131). Between like-charged cases that differ only in the ion or the ligand, the 2741 changes were off by 67% of their measured mean size, and 92% of the 1754 of a power of ten or more had the right sign. Within one oxidation state, the 2708 changes were off by 67% of their measured mean size, and 92% of the 1736 of a power of ten or more had the right sign. The check of ωB97M-V, whose marks were 2 powers of ten, 50% and 85%, was missed. For the 270 with a ligand that we class, like this one, as binding by one donor, the mean error was +0.3, with a standard deviation of 1.9. For the 77 with this case's charges, the mean error was +2.1, with a standard deviation of 2.1. For the 24 with this ligand, the mean error was +0.9, with a standard deviation of 1.7. Too few have this ion to give an error for those.", "scatter": "Independent searches of one solute's outer waters scatter by about 6 kJ/mol, which here is a standard deviation of about 1.3 in the value.", "log₁₀ K of binding": {"ωB97M-V": 3.8, "PBE0-D3(BJ)": 5.1, "r²SCAN-D4": 4.4, "CCSD(T)": 5.9}, "agreement": "The 4 methods agree in sign, and span 2.1, or 55% of ωB97M-V's value. They share the structures and the model of the water, whose errors aren't in that spread."}, {"model": "with no outer waters", "equation": "[Pt(H₂O)₄]²⁺ + SO₄²⁻ ⇌ [Pt(SO₄)(H₂O)₃] + H₂O", "known_error": "Against 553 binding constants that were measured, or follow from measured constants, ωB97M-V's values with no outer waters were 9.3 powers of ten off on average (185% of their mean size), with a mean error of +9.3. The other methods' average misses were: PBE0-D3(BJ) 10.0, r²SCAN-D4 10.1, LC-ωPBE-D3(BJ) 10.4, CCSD(T) 9.1 (on 188). Between like-charged cases that differ only in the ion or the ligand, the 2741 changes were off by 121% of their measured mean size, and 93% of the 1754 of a power of ten or more had the right sign. Within one oxidation state, the 2708 changes were off by 120% of their measured mean size, and 93% of the 1736 of a power of ten or more had the right sign. The check of ωB97M-V, whose marks were 2 powers of ten, 50% and 85%, was missed. For the 270 with a ligand that we class, like this one, as binding by one donor, the mean error was +6.9, with a standard deviation of 5.1. For the 77 with this case's charges, the mean error was +10.2, with a standard deviation of 3.4. For the 24 with this ligand, the mean error was +8.6, with a standard deviation of 3.5. Too few have this ion to give an error for those.", "log₁₀ K of binding": {"ωB97M-V": 15.4, "PBE0-D3(BJ)": 16.9, "r²SCAN-D4": 18.2, "LC-ωPBE-D3(BJ)": 15.5, "CCSD(T)": 17.6}, "agreement": "The 5 methods agree in sign, and span 2.8, or 18% of ωB97M-V's value. They share the structures and the model of the water, whose errors aren't in that spread.", "in_another_continuum": {"ωB97M-V in C-PCM": 25.0}, "repeats": {"ωB97M-V": 15.42, "ωB97M-V/def2-QZVPPD": 15.38, "ωB97M-V by Psi4": 15.29}}], "free_energy's_parts_kJ_per_mol": {"ωB97M-V energy in a vacuum": -1737.3, "ωB97M-V SMD solvation": 1641.9, "B3LYP-D4 nuclear motion, with spin and symmetry": 7.4, "total with no outer waters": -88.0, "ωB97M-V change to the model with outer waters": 66.5, "total with 12 outer waters": -21.5}, "species": [{"species": "[Pt(H₂O)₄]²⁺", "spin": "singlet", "spins_tried": ["singlet"], "coordination_number": 4, "shape": "square planar", "bonds_to_the_centre": [{"donor": "H₂O", "B3LYP-D4_lengths_Å": [2.039, 2.04, 2.04, 2.041], "ωB97M-V_bond_orders": [0.38, 0.38, 0.38, 0.38]}], "ωB97M-V_charges_e": {"Pt": 0.98, "H₂O, on average": 0.25}, "most_positive_proton": {"on": "O", "ωB97M-V_charge_e": 0.46, "B3LYP-D4_bond_length_Å": 0.976}, "ωB97M-V_levels_eV": {"highest filled": -10.311, "lowest empty": 0.051}, "ωB97M-V_dipole_D": 0.65, "ωB97M-V_SMD_solvation_energy_kJ_per_mol": -997.2, "CCSD_T1_diagnostic": 0.0139, "B3LYP-D4_zero_point_energy_kJ_per_mol": 272.6, "B3LYP-D4_symmetric_stretch_of_the_bonds_to_the_centre_cm⁻¹": 499, "symmetry_number": 8, "searched": {"relaxations by the learned potential": 264, "constitutions ranked by DFT": 3, "forms that DFT began to relax": 5}, "its_clusters_with_outer_waters": [{"hydrogen_bonds_given_to_the_outer_waters": 8, "hydrogen_bonds_taken_from_them": 1, "ωB97M-V_charge_on_them_e": 0.76, "B3LYP-D4_bonds_to_the_centre_Å": {"H₂O": [2.037, 2.038, 2.044, 2.045]}, "ωB97M-V_chemical_potential_less_that_with_no_outer_waters_kJ_per_mol": -75.3}, {"hydrogen_bonds_given_to_the_outer_waters": 8, "hydrogen_bonds_taken_from_them": 2, "ωB97M-V_charge_on_them_e": 0.74, "B3LYP-D4_bonds_to_the_centre_Å": {"H₂O": [2.038, 2.041, 2.043, 2.046]}, "ωB97M-V_chemical_potential_less_that_with_no_outer_waters_kJ_per_mol": -69.6}, {"hydrogen_bonds_given_to_the_outer_waters": 8, "hydrogen_bonds_taken_from_them": 2, "ωB97M-V_charge_on_them_e": 0.74, "B3LYP-D4_bonds_to_the_centre_Å": {"H₂O": [2.037, 2.042, 2.043, 2.05]}, "ωB97M-V_chemical_potential_less_that_with_no_outer_waters_kJ_per_mol": -62.2}]}, {"species": "SO₄²⁻", "spin": "singlet", "ωB97M-V_most_negative_donor's_charge_e": -1.14, "ωB97M-V_levels_eV": {"highest filled": -9.054, "lowest empty": 1.174}, "ωB97M-V_dipole_D": 0.01, "ωB97M-V_SMD_solvation_energy_kJ_per_mol": -984.4, "CCSD_T1_diagnostic": 0.0166, "B3LYP-D4_zero_point_energy_kJ_per_mol": 39.5, "symmetry_number": 12, "searched": {"relaxations by the learned potential": 176, "constitutions ranked by DFT": 1, "forms that DFT began to relax": 1}, "its_clusters_with_outer_waters": [{"hydrogen_bonds_given_to_the_outer_waters": 0, "hydrogen_bonds_taken_from_them": 10, "ωB97M-V_charge_on_them_e": -0.57, "ωB97M-V_chemical_potential_less_that_with_no_outer_waters_kJ_per_mol": -30.4}, {"hydrogen_bonds_given_to_the_outer_waters": 0, "hydrogen_bonds_taken_from_them": 9, "ωB97M-V_charge_on_them_e": -0.55, "ωB97M-V_chemical_potential_less_that_with_no_outer_waters_kJ_per_mol": -24.2}, {"hydrogen_bonds_given_to_the_outer_waters": 0, "hydrogen_bonds_taken_from_them": 10, "ωB97M-V_charge_on_them_e": -0.57, "ωB97M-V_chemical_potential_less_that_with_no_outer_waters_kJ_per_mol": -30.1}]}, {"species": "[Pt(SO₄)(H₂O)₃]", "spin": "singlet", "spins_tried": ["singlet"], "coordination_number": 4, "shape": "square planar", "opposite_each_other": ["H₂O and H₂O", "H₂O and sulfuryl O of SO₄"], "bonds_to_the_centre": [{"donor": "sulfuryl O of SO₄", "B3LYP-D4_lengths_Å": [2.007], "ωB97M-V_bond_orders": [0.46]}, {"donor": "H₂O", "B3LYP-D4_lengths_Å": [2.039, 2.054, 2.072], "ωB97M-V_bond_orders": [0.4, 0.35, 0.32]}], "ωB97M-V_charges_e": {"Pt": 0.93, "SO₄": -1.53, "H₂O, on average": 0.2}, "most_positive_proton": {"on": "O", "ωB97M-V_charge_e": 0.455, "B3LYP-D4_bond_length_Å": 0.976}, "ωB97M-V_levels_eV": {"highest filled": -9.702, "lowest empty": 0.465}, "ωB97M-V_dipole_D": 25.55, "ωB97M-V_SMD_solvation_energy_kJ_per_mol": -308.9, "CCSD_T1_diagnostic": 0.0175, "B3LYP-D4_zero_point_energy_kJ_per_mol": 248.2, "symmetry_number": 2, "searched": {"relaxations by the learned potential": 660, "constitutions ranked by DFT": 29, "forms that DFT began to relax": 10}, "other_forms": [{"form": "[Pt(SO₄)(H₂O)₂]", "spin": "singlet", "shape": "square planar", "donors": {"sulfuryl O of SO₄": 2, "H₂O": 2}, "free_energy_above_it_with_no_outer_waters_kJ_per_mol": {"ωB97M-V": 8.9, "PBE0-D3(BJ)": 10.1, "r²SCAN-D4": 10.3, "LC-ωPBE-D3(BJ)": 10.7}}], "B3LYP-D4_harmonic_wavenumbers_cm⁻¹": "81i 34 57 71 133 156 166 190 207 282 289 427 442 449 466 491 499 562 596 645 652 665 799 807 831 846 978 1072 1148 1179 1588 1591 1594 2871 3683 3700 3736 3750 3767", "B3LYP-D4_atoms_Å": "Pt 0.000 0.000 0.000; O 1.280 -1.544 -0.077; S 2.481 -1.630 0.924; O 1.950 -1.765 2.279; O 3.254 -2.784 0.482; O 3.245 -0.360 0.770; O 1.525 1.353 -0.045; O -1.341 1.580 0.018; O -1.537 -1.356 0.138; H -2.158 1.379 0.511; H -2.082 -1.383 -0.670; H 1.696 1.666 -0.952; H -1.628 1.829 -0.880; H -1.198 -2.263 0.259; H 2.343 0.826 0.249", "its_clusters_with_outer_waters": [{"hydrogen_bonds_given_to_the_outer_waters": 5, "hydrogen_bonds_taken_from_them": 6, "ωB97M-V_charge_on_them_e": 0.22, "B3LYP-D4_bonds_to_the_centre_Å": {"sulfuryl O of SO₄": [2.031], "H₂O": [2.04, 2.05, 2.053]}, "ωB97M-V_chemical_potential_less_that_with_no_outer_waters_kJ_per_mol": -39.8}], "the_first_cluster's_B3LYP-D4_atoms_Å": "Pt 0.000 0.000 0.000; O 1.462 -1.213 0.717; S 2.747 -0.627 1.359; O 2.365 0.225 2.488; O 3.537 -1.789 1.767; O 3.425 0.159 0.298; O 1.312 1.198 -1.004; O -1.538 1.158 -0.712; O -1.300 -1.154 1.088; H -2.416 0.791 -0.377; H -2.256 -0.938 0.865; H 1.272 0.997 -2.006; H -1.588 1.190 -1.713; H -1.097 -2.122 0.943; H 2.222 0.969 -0.683; O 4.200 -3.733 -0.102; H 3.946 -3.113 0.618; H 3.476 -4.376 -0.144; O -0.240 -0.060 3.551; H -0.682 -0.553 2.834; H 0.678 0.050 3.223; O -4.180 1.310 2.666; H -4.770 2.071 2.554; H -3.291 1.697 2.895; O -1.669 1.257 -3.365; H -1.949 2.121 -3.710; H -2.293 0.616 -3.744; O -5.715 -1.115 -0.843; H -5.753 -0.899 -1.789; H -5.728 -2.086 -0.815; O 1.051 0.605 -3.500; H 0.099 0.822 -3.604; H 1.078 -0.377 -3.379; O -1.711 2.276 3.220; H -1.416 2.707 2.385; H -1.131 1.486 3.333; O 1.246 -2.033 -2.773; H 0.694 -1.973 -1.976; H 2.175 -1.930 -2.438; O -0.128 -3.507 0.784; H -0.196 -3.938 -0.083; H 0.683 -2.959 0.733; O -3.555 -0.037 0.429; H -4.334 -0.431 -0.036; H -3.887 0.462 1.225; O 3.810 -1.651 -1.921; H 4.011 -2.457 -1.390; H 3.744 -0.944 -1.246; O -1.011 3.488 0.801; H -1.232 2.769 0.173; H -1.631 4.203 0.594"}], "run_times": ["a search by a learned potential (OrbMol-v2, with a cheap continuum), with single points by B3LYP-D4 in C-PCM water in PySCF, 3 runs (3 to 13 atoms): 18 to 68 s each on 8 vCPUs (AMD EPYC, Intel Xeon).", "relaxation of the likeliest forms by B3LYP-D4 in C-PCM water, in PySCF, 3 runs (3 to 13 atoms): 17 to 214 s each on 4 vCPUs (AMD EPYC).", "a search by a learned potential (OrbMol-v2, with a cheap continuum), with single points and forces by B3LYP-D4 in C-PCM water in PySCF (13 atoms): 95 s on 8 vCPUs (AMD EPYC).", "vibrations by B3LYP-D4 in C-PCM water, in PySCF, 4 runs (3 to 13 atoms): 5 to 333 s each on 4 vCPUs (AMD EPYC, Intel Xeon).", "def2-TZVPD single points in PySCF, in four functionals in SMD water, and in ωB97M-V also in C-PCM and a vacuum, 10 runs (3 to 15 atoms): 11 to 641 s each on 4 vCPUs (AMD EPYC, Intel Xeon).", "relaxation of the likeliest forms by B3LYP-D4 in C-PCM water, in PySCF, 5 runs (12 to 15 atoms): 69 to 797 s each on 8 vCPUs (AMD EPYC, Intel Xeon).", "a search of outer waters by a learned potential (OrbMol-v2, with a cheap continuum), 7 runs (41 to 51 atoms): 425 to 1,043 s each on 32 vCPUs (AMD EPYC, Intel Xeon).", "relaxation with outer waters by B3LYP-D4 in C-PCM water, in PySCF, 7 runs (41 to 51 atoms): 501 to 1,342 s each on 16 vCPUs (AMD EPYC, Intel Xeon).", "vibrations with outer waters by B3LYP-D4 in C-PCM water, in PySCF, 11 runs (41 to 51 atoms): 1,120 to 2,027 s each on 32 vCPUs (AMD EPYC, Intel Xeon).", "def2-TZVPD single points in PySCF, in three functionals in SMD water, 7 runs (41 to 51 atoms): 486 to 1,513 s each on 16 vCPUs (AMD EPYC, Intel Xeon).", "a search by a learned potential (OrbMol-v2, with a cheap continuum), with single points by B3LYP-D4 in C-PCM water in PySCF (18 atoms): 130 s on 16 vCPUs (AMD EPYC).", "a search by a learned potential (OrbMol-v2, with a cheap continuum), with single points and forces by B3LYP-D4 in C-PCM water in PySCF, 2 runs (18 atoms): 167 to 206 s each on 16 vCPUs (AMD EPYC).", "vibrations by B3LYP-D4 in C-PCM water, in PySCF, 2 runs (12 to 15 atoms): 123 to 167 s each on 16 vCPUs (AMD EPYC).", "ωB97M-V/def2-QZVPPD single point in SMD water, in PySCF, 3 runs (3 to 13 atoms): 8 to 110 s each on 4 vCPUs (AMD EPYC).", "ωB97M-V/def2-QZVPPD single point in SMD water, in PySCF (15 atoms): 153 s on 8 vCPUs (Intel Xeon)."]}